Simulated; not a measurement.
{"step": "SiH4* → SiH3* + H*", "face": "TiSi(210)", "about": "Part of a network of reactions for the thermal atomic layer deposition of TiSi on itself. The slab was cut from the crystal at rev-vdW-DF2's lattice (a = 6.520, b = 3.632, c = 4.994 Å), and is 8.2 Å thick, with its lowest 56% of atoms held and Si outermost. In rev-vdW-DF2 it had the lowest surface energy of 38 endings of 9 low-index faces that aren't polar, each in its smallest cell, at chemical potentials midway between those of the film's equilibria with its two neighbouring solids. In rev-vdW-DF2's tests of this slab with Cl, CO and an adatom, a finer k-mesh than the energies' moved an energy of adsorption by up to 0.005 eV (0.3%), a wider cell (where the site was the same) by 0.006 eV (0.4%), and more held layers by 0.03 eV (1.6%), where the percentages are of those energies' mean size.", "method": "Plane-wave PAW DFT in our DFT code. rev-vdW-DF2 made the structures and vibrations, from starts that learned potentials proposed, and r²SCAN+rVV10, optB88-vdW and RPBE are single points on those structures. optB88-vdW is close kin to rev-vdW-DF2, so their agreement shows little, and RPBE has no dispersion, so it binds large fragments too weakly. A star marks what is adsorbed. Each fragment is alone in its cell on a clean face, where a film that grows is crowded and rough. Energies are electronic, with no zero-point energy unless they say so. The slab is Ti32Si32, with its lowest 36 atoms held, in a cell of 0.97 nm² by 25 Å, with a dipole correction. Its k-mesh is 2×2 shifted for structures and 3×3 shifted for energies, which are extrapolated from a Gaussian smearing of 0.2 eV. Each energy had a search for lower electronic states. rev-vdW-DF2's also tested for a magnet, and the other methods have spin only where it found one. Wavenumbers are with the slab held still, so by the reduced mass the stretch of a bond to one of its atoms is too low, by up to about half where that atom is much the lighter. Reactants and products are each at their lowest found, and apart, from runs that aren't among those timed here. For a metal complex that any cycle doses, a whole silane, H2, O2, O3 and N2O, that is only among the forms in which it lands from the gas. Free molecules and solids were relaxed in rev-vdW-DF2 too, in cells and meshes of their own, and each method has one cutoff for them and the slab. Atoms count as bonded within 1.22 times the sum of their covalent radii plus 0.1 Å, and hollows of different stacking aren't told apart.", "search": "The learned potential PET-MAD began 18 scans and 40 guesses with the bonds half made, and refined the lowest, which it also tried at 24 other places. Another learned potential climbed from 32 copies of the lowest tops. DFT tried 3 of the lowest paths, and a lower one may exist. Moves between sites and conformers are taken to be faster than the step. One calculator jumped between all these structures, which is the likely cause of any warning on its trajectory's energy.", "known_errors": ["Against 15 barriers of small molecules on Ru, Rh, Ir and NiAl, derived from measurements (three are those of functionals that match molecular beams, one of them RPBE), the mean absolute error was 0.41 eV (46% of the mean size) in rev-vdW-DF2, 0.50 (55%) in r²SCAN+rVV10, 0.35 (39%) in optB88-vdW and 0.16 (18%) in RPBE. On average rev-vdW-DF2 put the 7 from the gas 0.56 eV (77%) too low, the 5 splittings on the surface 0.29 eV (31%) too low and the 3 recombinations 0.28 eV (22%) too high. In rev-vdW-DF2, 29 differences between them of over 0.2 eV (0.87 on average) were 58% off, and 86% had the right sign. So rev-vdW-DF2 missed our pass mark (0.2 eV and 25%, with differences under 50% off and 85% right in sign). RPBE met it. Trends between faces are barely tested. No measured case had a halogen, a precursor or a large ligand, or was on Mo or a silicide.", "A random 162 steps were searched again on PET-MAD alone, about three times as hard and from another seed. In rev-vdW-DF2 its top was over 0.1 eV lower (about 14% of a typical barrier) in 24, and that much higher in 11. Only 10 of the lower ones were converged saddles that lead to the products, and those were at most 0.5 eV lower.", "As a test of the program alone, VASP made r²SCAN+rVV10 single points on the same structures for 1099 steps of smaller fragments without spin. Its barriers differed from our DFT code's by a mean 0.004 eV (0.6% of their mean size), and by at most 0.03."], "outcome": "The top is a saddle that was converged on DFT's forces, with a negative curvature along its mode. DFT relaxations from its two sides gave the structures before and after it. Those could stop at 0.05 eV/Å, so either may be a shelf and no true minimum.", "top_above_the_reactants_eV": {"rev-vdW-DF2": 0.27, "r²SCAN+rVV10": 0.32, "optB88-vdW": 0.3, "RPBE": 0.3, "range": "0.05 eV, 17% of their mean size (0.05 eV without RPBE)"}, "top_above_the_free_molecule_eV": {"rev-vdW-DF2": -0.86, "r²SCAN+rVV10": -0.87, "optB88-vdW": -0.74, "RPBE": -0.18, "range": "0.69 eV, 104% of their mean size (0.13 eV without RPBE)", "signs": "agree"}, "reaction_energy_eV": {"rev-vdW-DF2": -0.07, "r²SCAN+rVV10": -0.09, "optB88-vdW": -0.02, "RPBE": 0.03, "range": "0.12 eV, of values near zero (0.07 eV without RPBE)", "signs": "too near zero to tell"}, "rates": {"about": "By transition-state theory, at kT/h over the highest in free energy of the top and the two sides, with no tunnelling, diffusion or count of equivalent paths. Where two fragments meet, a constant is per site, and is to be multiplied by both coverages. The adsorbate's atoms vibrate harmonically on a rigid slab, with imaginary modes and those under 50 cm⁻¹ raised to that, which understates the entropy of what is loosely bound.", "°C": [200, 300, 400], "forward": {"rev-vdW-DF2_zero_point_change_to_the_top_eV": -0.1, "rev-vdW-DF2_prefactor_over_the_top_at_300_°C_per_s": "1.4e+13", "log10_rate_constant_per_s": {"rev-vdW-DF2": [11.2, 11.6, 11.9], "r²SCAN+rVV10": [10.7, 11.2, 11.5], "optB88-vdW": [10.9, 11.4, 11.7], "RPBE": [10.9, 11.4, 11.7], "range": [0.5, 0.4, 0.4], "range_without_RPBE": [0.5, 0.4, 0.4]}}, "backward": {"rev-vdW-DF2_zero_point_change_to_the_top_eV": -0.04, "rev-vdW-DF2_prefactor_over_the_top_at_300_°C_per_s": "1.8e+13", "log10_rate_constant_per_s": {"rev-vdW-DF2": [10.0, 10.6, 11.1], "r²SCAN+rVV10": [9.3, 10.0, 10.6], "optB88-vdW": [10.3, 10.9, 11.3], "RPBE": [10.8, 11.3, 11.6], "range": [1.5, 1.3, 1.0], "range_without_RPBE": [1.0, 0.9, 0.7]}}, "from_the_gas": {"about": "Of an ideal gas that is trapped at every collision, and then either leaves or takes this step, on 15 sites a nm².", "collisions_per_site_and_s_at_10_Pa": [14000.0, 13000.0, 12000.0], "log10_chance_per_collision": {"rev-vdW-DF2": [0.0, 0.0, 0.0], "r²SCAN+rVV10": [0.0, 0.0, 0.0], "optB88-vdW": [0.0, 0.0, 0.0], "RPBE": [-0.9, -1.1, -1.3], "range": [0.9, 1.1, 1.3], "range_without_RPBE": [0.0, 0.0, 0.0]}}}, "in_rev-vdW-DF2": {"apart": {"SiH4*": "Si to 1 Si and 2 Ti; H to 1 Ti (×2)", "H*": "H to 1 Si and 2 Ti", "SiH3*": "Si to 1 Si and 2 Ti; H to 1 Ti (×2)"}, "along_the_path": {"before": {"eV_against_the_top_on_the_structures_mesh": -0.27, "parting_Si1–H3_Å": 1.63, "bonded": "Si to 1 Si and 2 Ti; H to 1 Ti (×2)"}, "top": {"eV_against_the_top_on_the_structures_mesh": 0.0, "parting_Si1–H3_Å": 2.15, "bonded": "Si to 1 Si and 2 Ti; H to 1 Ti (×2)"}, "after": {"eV_against_the_top_on_the_structures_mesh": -0.15, "parting_Si1–H3_Å": 2.9, "bonded": "Si to 2 Ti; H to 1 Si and 2 Ti; H to 1 Ti"}}, "at_the_top": {"bonds_to_the_slab_Å": {"Si1–Ti(s)": [2.61, 2.77], "Si1–Si(s)": [2.85], "H3–Ti(s)": [1.84], "H5–Ti(s)": [1.95]}, "own_bonds_Å": {"Si1–H2": 1.51, "Si1–H4": 1.5, "Si1–H5": 1.6}, "bader_charge_e": -0.72, "bader_charges_e": {"Si1": 1.64, "H2": -0.65, "H3": -0.41, "H4": -0.65, "H5": -0.66}, "work_function_eV": {"clean": 4.59, "with_it": 4.73}, "d_band_centre_of_the_bonded_atoms_when_clean_eV": 1.05, "largest_move_of_a_slab_atom_Å": 0.15, "wavenumbers_cm-1": "662i 112 173 263 412 468 482 626 770 922 1188 1376 1587 2042 2097", "structure_Å": "Si1 0.00 0.00 1.59; H2 -1.15 0.61 2.36; H3 1.01 1.70 0.76; H4 1.13 -0.11 2.57; H5 -0.52 -1.51 1.59; Ti(s) 0.30 1.04 -0.79; Ti(s) -0.35 -1.99 -0.30; Si(s) 2.04 -1.11 -0.06"}}, "run_times": ["a search for a fragment's poses with the learned potential PET-MAD (69 atoms): 277 s on 16 vCPUs (Intel Xeon).", "a search for a step's saddles with the learned potential PET-MAD (69 atoms): 347 s on 16 vCPUs (AMD EPYC).", "rev-vdW-DF2 search for a saddle and its ends in our DFT code, with the learned potential PET-MAD choosing the steps (69 atoms): 830 s on 16 vCPUs (Intel Xeon).", "rev-vdW-DF2 relaxation of a slab in our DFT code (64 atoms): 52 s on 16 vCPUs (Intel Xeon).", "rev-vdW-DF2 single point on a slab in our DFT code, with a search for lower electronic states, 3 runs (64 to 69 atoms): 60 to 227 s each on 16 vCPUs (AMD EPYC, Intel Xeon).", "r²SCAN+rVV10 single point on a slab in our DFT code, with a search for lower electronic states, 2 runs (64 to 69 atoms): 104 to 346 s each on 16 vCPUs (AMD EPYC, Intel Xeon).", "optB88-vdW single point on a slab in our DFT code, with a search for lower electronic states, 2 runs (64 to 69 atoms): 38 to 72 s each on 16 vCPUs (Intel Xeon).", "RPBE single point on a slab in our DFT code, with a search for lower electronic states, 2 runs (64 to 69 atoms): 32 to 49 s each on 16 vCPUs (Intel Xeon).", "searches for saddles and their ends with a learned potential, and not DFT (69 atoms): 9 s on one shared H100.", "rev-vdW-DF2 force constants of an adsorbate by finite differences in our DFT code (69 atoms): 243 s on 16 vCPUs (AMD EPYC)."]}